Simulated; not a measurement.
{"formula": "Pd2PtAgAu4", "space_group": "P4/mmm", "property": "plasma frequency and Fermi velocity", "method": {"name": "r²SCAN", "program": "The DFT code and BoltzTraP2 26.3.1", "known_error": "In our tests on 28 metals, its plasma frequencies missed the measured ones by 13% in the median and were mostly too high, most of all in the magnets Fe and FeSn, at 1.7 and 2.6 times the measured."}, "notes": ["BoltzTraP2 interpolated the bands from 2448 irreducible k-points. The sums over the Fermi surface are at 300 K, without spin–orbit coupling. The plasma frequency is Drude's, unscreened. All electrons are taken to have one mean free path λ, which isn't calculated. Correlations that make electrons heavier are left out."], "values": {"plasma_frequency_eV": 6.18, "rms_fermi_velocity_1e5_m_per_s": 8.1, "resistivity_times_mean_free_path_1e-16_ohm_m2": 11.0, "lowest_plasma_frequency_eV": 5.89, "highest_plasma_frequency_eV": 6.31, "resistivity_times_mean_free_path_along_best_axis_1e-16_ohm_m2": 10.5, "resistivity_times_mean_free_path_along_worst_axis_1e-16_ohm_m2": 12.3}, "structure": {"cell": {"a": 4.041, "c": 8.064}, "sites": [["Pd", "1a", 0, 0, 0], ["Pd", "1d", 0.5, 0.5, 0.5], ["Pt", "1b", 0, 0, 0.5], ["Ag", "1c", 0.5, 0.5, 0], ["Au", "4i", 0, 0.5, 0.2524]], "relaxed_in": "r²SCAN", "starting_structure": "a calculated one from the Alexandria database"}, "ground_state": {"method": "r²SCAN", "program": "dft", "energy_above_hull_meV_per_atom": 30, "magnetic_order": "none"}, "notes_on_the_results": {"notes": ["The plasma frequency is 6.31 eV in the ab plane and 5.89 along c, with a root mean square of 6.18. On their own k-mesh, these sums have 0.37 states per eV and atom at the Fermi level.", "The resistivity times λ is 10.5 × 10⁻¹⁶ Ω m² in the ab plane and 12.3 along c, with a harmonic mean of 11.0."]}, "run_times": {"this_property": ["r²SCAN single point with band energies, 2 runs (8 atoms, 384 k-points): 17 s (bands at 65 k-points) and 29 s (bands at 160 k-points) on 4 vCPUs (AMD EPYC).", "r²SCAN single point with band energies, 9 runs (8 atoms, 384 k-points): from 11 s (bands at 369 k-points) to 19 s (bands at 936 k-points) on 16 vCPUs (AMD EPYC), summing to 2.3 min.", "BoltzTraP2, band interpolation and Boltzmann transport, 5 runs (8 atoms, 7 bands): from 14 s (160 irreducible k-points) to 62 s (2,448 irreducible k-points) on 4 vCPUs (AMD EPYC), summing to 2.1 min.", "Together these used 49 vCPU-minutes."]}}